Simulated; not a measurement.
{"material": "Y(0001) on Ta₂C(01−12) (anti-CdI₂ structure)", "family": "metal films on conducting carbides and nitrides", "design": {"metal": "Y(0001)", "substrate": "Ta2C(01-12)"}, "interface": "Y(0001) on Ta₂C(01−12) (anti-CdI₂ structure)", "metal_structure": "hcp", "model": "A clean film on a clean face, at 0 K. It is strained to a common cell with at least six of its atoms to a layer, and never to a smaller one or a multiple of that, even where the two lattices match, so it usually meets the face at many different sites. The work of adhesion is the work to part them, or twice the metal's surface energy if that is less. The contact angle follows from it by the Young–Dupré equation.", "method": "r²SCAN+rVV10 with PAW at 450 eV, in the DFT code. The learned potential PET-MAD searched for the face's reconstruction and the film's placing, and DFT relaxed the lowest that it found, with the ceramic's lower half held and the film's outer layers rigid. There is no dipole correction. Each material's crystal and surface energy, and an insulator's band edges, were calculated once beforehand, and aren't among this design's timed runs.", "check_against_measurements": {"summary": "The work of adhesion was compared with published wetting, mostly read at second hand (Samsonov 1980, Xiao 1996, Nicholas 1998, Frage 2002, and others). Nearly all is of liquid drops, whose works were divided by 0.78, the median ratio of the liquids' measured tensions to the calculated surface energies. Only six pairs on these crystals were scored, too few for a verdict. Changes between Ag, Cu, Co and Ni on TiN were 0.89 J/m² off, against 1.68 for predicting none. The one change of substrate was 2.7 J/m² off, against a single doubtful angle for Co on ZrN, so the least change is supported only for a change of metal. On TiN and TiC, Ag, Cu, Co and Sn came out 0.5 to 1.2 J/m² too high. Pairs that reacted in the laboratory or were disputed were left out, though some are allowed here, such as Co on TiC. The angle was not scored, and the height is unchecked. Those six are all on the rock salt structure. Two that were found later, Cu on Mo₂C and Ag on Ti₂SnC, were missed by 0.1 and 0.2 J/m². The second was calculated to wet fully, so its value is just twice silver's surface energy. The other structures are unchecked, as are films of Sb, Bi and compounds.", "properties": {"work of adhesion": {"bar": "missed, with an error in a change of 1.30 J/m² where at most 0.45 was allowed, on 4 independent changes where 8 were needed", "least_change_taken_as_resolved": "1.5 J/m²"}}}, "caution": "Some of these results are doubtful; see the notes after them.", "work_of_adhesion_J_per_m2": 2.42, "work_to_part_J_per_m2": 3.25, "work_to_part_before_sides_relax_J_per_m2": 4.09, "work_to_part_by_PET_MAD_J_per_m2": 2.95, "given_back_as_sides_relax_J_per_m2": {"film": 0.77, "ceramic": 0.08}, "contact_angle_degrees": 0, "metal_surface_energy_J_per_m2": 1.21, "ceramic_surface_energy_mean_of_both_faces_J_per_m2": 3.46, "first_layer_above_highest_ceramic_atom_angstrom": 2.0, "first_layer_to_nearest_ceramic_atom": {"Y–Ta": {"least_angstrom": 3.11, "mean_angstrom": 3.19, "film_atoms": 12, "film_atoms_near_the_least": 12, "near_means_within_angstrom": 0.35}, "Y–C": {"least_angstrom": 2.45, "mean_angstrom": 3.22, "film_atoms": 12, "film_atoms_near_the_least": 6, "near_means_within_angstrom": 0.35}}, "in_the_top_angstrom_of_a_cell_of_the_bare_face": "2 Ta and 1 C", "area_angstrom2": 135.8, "film_principal_strains": [0.0173, -0.0444], "angle_as_laid_between_film_shortest_in_plane_bond_and_face_shortest_repeat_degrees": 19.9, "k_mesh": [3, 2, 1], "crystals": ["Ta₂C is indexed in P-3m1, with a = 3.103 Å, c = 4.933 Å, as DFT relaxed it. It started from the Crystallography Open Database's entry 8101059, which PET-MAD relaxed first."], "structure_relaxed_by_PET_MAD": {"cell_angstrom": [[-9.308, 0.0, 0.0], [-3.103, -14.59, 0.0], [0.0, 0.0, 29.652]], "elements": ["Ta", "Ta", "Ta", "Ta", "Ta", "Ta", "C", "C", "C", "C", "C", "C", "Ta", "Ta", "Ta", "Ta", "Ta", "Ta", "Ta", "Ta", "Ta", "Ta", "Ta", "Ta", "C", "C", "C", "C", "C", "C", "Ta", "Ta", "Ta", "Ta", "Ta", "Ta", "Ta", "Ta", "Ta", "Ta", "Ta", "Ta", "C", "C", "C", "C", "C", "C", "Ta", "Ta", "Ta", "Ta", "Ta", "Ta", "Ta", "Ta", "Ta", "Ta", "Ta", "Ta", "C", "C", "C", "C", "C", "C", "Ta", "Ta", "Ta", "Ta", "Ta", "Ta", "Ta", "Ta", "Ta", "Ta", "Ta", "Ta", "C", "C", "C", "C", "C", "C", "Ta", "Ta", "Ta", "Ta", "Ta", "Ta", "Y", "Y", "Y", "Y", "Y", "Y", "Y", "Y", "Y", "Y", "Y", "Y", "Y", "Y", "Y", "Y", "Y", "Y", "Y", "Y", "Y", "Y", "Y", "Y", "Y", "Y", "Y", "Y", "Y", "Y", "Y", "Y", "Y", "Y", "Y", "Y", "Y", "Y", "Y", "Y", "Y", "Y", "Y", "Y", "Y", "Y", "Y", "Y"], "positions_angstrom": [[-7.756, -1.872, 5.5], [-4.653, -1.872, 5.5], [-7.756, -9.167, 5.5], [-1.55, -1.872, 5.5], [-4.653, -9.167, 5.5], [-10.859, -9.167, 5.5], [-9.307, -3.366, 5.597], [-6.204, -3.366, 5.597], [-9.307, -10.661, 5.597], [-3.102, -3.366, 5.597], [-6.204, -10.661, 5.597], [-3.102, -10.661, 5.597], [-7.756, -4.801, 6.101], [-4.653, -4.801, 6.101], [-7.756, -12.096, 6.101], [-1.55, -4.801, 6.101], [-4.653, -12.096, 6.101], [-10.858, -12.096, 6.101], [-9.308, -7.133, 7.158], [-6.205, -7.133, 7.158], [-9.308, -14.427, 7.158], [-3.102, -7.133, 7.158], [-6.205, -14.427, 7.158], [-3.102, -14.427, 7.158], [-7.756, -1.349, 7.527], [-4.653, -1.349, 7.527], [-7.756, -8.644, 7.527], [-1.551, -1.349, 7.527], [-4.653, -8.644, 7.527], [-10.859, -8.644, 7.527], [-9.308, -2.846, 7.847], [-6.205, -2.846, 7.847], [-9.308, -10.141, 7.847], [-3.102, -2.846, 7.847], [-6.205, -10.141, 7.847], [-3.102, -10.141, 7.847], [-7.757, -5.164, 8.99], [-4.654, -5.164, 8.99], [-7.757, -12.458, 8.99], [-1.551, -5.164, 8.99], [-4.654, -12.458, 8.99], [-10.86, -12.458, 8.99], [-9.308, -6.671, 9.308], [-6.206, -6.671, 9.308], [-9.308, -13.966, 9.308], [-3.103, -6.671, 9.308], [-6.206, -13.966, 9.308], [-3.103, -13.966, 9.308], [-7.756, -0.875, 9.645], [-4.654, -0.873, 9.651], [-7.756, -8.168, 9.652], [-1.553, -0.877, 9.647], [-4.655, -8.171, 9.647], [-10.859, -8.171, 9.645], [-9.316, -3.185, 10.798], [-6.213, -3.174, 10.795], [-9.302, -10.472, 10.8], [-3.11, -3.186, 10.807], [-6.204, -10.469, 10.81], [-3.099, -10.483, 10.8], [-7.758, -4.684, 11.127], [-4.659, -4.687, 11.123], [-7.754, -11.978, 11.134], [-1.556, -4.69, 11.124], [-4.653, -11.98, 11.127], [-10.855, -11.981, 11.118], [-9.308, -6.21, 11.474], [-6.208, -6.204, 11.48], [-9.307, -13.5, 11.477], [-3.107, -6.218, 11.469], [-6.206, -13.506, 11.483], [-3.103, -13.507, 11.458], [-7.772, -1.199, 12.654], [-4.653, -1.199, 12.677], [-7.75, -8.479, 12.682], [-1.564, -1.211, 12.674], [-4.637, -8.504, 12.666], [-10.849, -8.504, 12.669], [-9.322, -2.674, 12.957], [-6.213, -2.653, 12.958], [-9.291, -9.956, 12.959], [-3.112, -2.677, 12.984], [-6.2, -9.952, 12.989], [-3.098, -9.971, 12.974], [-7.76, -4.147, 13.188], [-4.675, -4.15, 13.177], [-7.738, -11.438, 13.196], [-1.558, -4.172, 13.18], [-4.664, -11.458, 13.182], [-10.844, -11.452, 13.174], [-6.154, -6.03, 15.066], [-3.172, -2.838, 15.518], [-9.375, -2.475, 15.437], [-6.137, -9.464, 15.447], [-3.094, -6.693, 14.917], [-9.274, -6.316, 15.012], [-6.211, -13.774, 14.993], [-3.097, -10.258, 15.539], [-9.298, -9.746, 15.445], [-9.347, -16.772, 15.412], [-3.077, -13.747, 14.883], [-9.326, -13.45, 15.044], [-6.443, -6.883, 18.426], [-2.99, -5.483, 18.327], [-8.89, -4.376, 18.368], [-7.213, -10.519, 18.534], [-3.827, -9.085, 18.555], [-9.812, -7.972, 18.416], [-7.887, -14.203, 18.354], [-4.544, -12.745, 18.27], [-10.524, -11.661, 18.372], [-5.529, -3.202, 18.578], [-5.212, -16.412, 18.557], [-11.21, -15.244, 18.343], [-5.069, -5.148, 21.31], [-1.708, -3.932, 21.31], [-7.655, -2.716, 21.31], [-5.845, -8.795, 21.31], [-2.483, -7.579, 21.31], [-8.43, -6.364, 21.31], [-6.62, -12.443, 21.31], [-3.259, -11.227, 21.31], [-9.206, -10.011, 21.31], [-7.396, -16.09, 21.31], [-4.035, -14.874, 21.31], [-9.982, -13.658, 21.31], [-6.448, -6.769, 24.152], [-3.087, -5.553, 24.152], [-9.034, -4.337, 24.152], [-7.224, -10.416, 24.152], [-3.862, -9.2, 24.152], [-9.809, -7.985, 24.152], [-7.999, -14.064, 24.152], [-4.638, -12.848, 24.152], [-10.585, -11.632, 24.152], [-5.672, -3.122, 24.152], [-5.414, -16.495, 24.152], [-11.361, -15.28, 24.152]]}, "structure_relaxed_by_DFT": {"cell_angstrom": [[-9.308, 0.0, 0.0], [-3.103, -14.59, 0.0], [0.0, 0.0, 29.652]], "elements": ["Ta", "Ta", "Ta", "Ta", "Ta", "Ta", "C", "C", "C", "C", "C", "C", "Ta", "Ta", "Ta", "Ta", "Ta", "Ta", "Ta", "Ta", "Ta", "Ta", "Ta", "Ta", "C", "C", "C", "C", "C", "C", "Ta", "Ta", "Ta", "Ta", "Ta", "Ta", "Ta", "Ta", "Ta", "Ta", "Ta", "Ta", "C", "C", "C", "C", "C", "C", "Ta", "Ta", "Ta", "Ta", "Ta", "Ta", "Ta", "Ta", "Ta", "Ta", "Ta", "Ta", "C", "C", "C", "C", "C", "C", "Ta", "Ta", "Ta", "Ta", "Ta", "Ta", "Ta", "Ta", "Ta", "Ta", "Ta", "Ta", "C", "C", "C", "C", "C", "C", "Ta", "Ta", "Ta", "Ta", "Ta", "Ta", "Y", "Y", "Y", "Y", "Y", "Y", "Y", "Y", "Y", "Y", "Y", "Y", "Y", "Y", "Y", "Y", "Y", "Y", "Y", "Y", "Y", "Y", "Y", "Y", "Y", "Y", "Y", "Y", "Y", "Y", "Y", "Y", "Y", "Y", "Y", "Y", "Y", "Y", "Y", "Y", "Y", "Y", "Y", "Y", "Y", "Y", "Y", "Y"], "positions_angstrom": [[-7.756, -1.872, 5.5], [-4.653, -1.872, 5.5], [-7.756, -9.167, 5.5], [-1.55, -1.872, 5.5], [-4.653, -9.167, 5.5], [-10.859, -9.167, 5.5], [-9.307, -3.366, 5.597], [-6.204, -3.366, 5.597], [-9.307, -10.661, 5.597], [-3.102, -3.366, 5.597], [-6.204, -10.661, 5.597], [-3.102, -10.661, 5.597], [-7.756, -4.801, 6.101], [-4.653, -4.801, 6.101], [-7.756, -12.096, 6.101], [-1.55, -4.801, 6.101], [-4.653, -12.096, 6.101], [-10.858, -12.096, 6.101], [-9.308, -7.133, 7.158], [-6.205, -7.133, 7.158], [-9.308, -14.427, 7.158], [-3.102, -7.133, 7.158], [-6.205, -14.427, 7.158], [-3.102, -14.427, 7.158], [-7.756, -1.349, 7.527], [-4.653, -1.349, 7.527], [-7.756, -8.644, 7.527], [-1.551, -1.349, 7.527], [-4.653, -8.644, 7.527], [-10.859, -8.644, 7.527], [-9.308, -2.846, 7.847], [-6.205, -2.846, 7.847], [-9.308, -10.141, 7.847], [-3.102, -2.846, 7.847], [-6.205, -10.141, 7.847], [-3.102, -10.141, 7.847], [-7.757, -5.164, 8.99], [-4.654, -5.164, 8.99], [-7.757, -12.458, 8.99], [-1.551, -5.164, 8.99], [-4.654, -12.458, 8.99], [-10.86, -12.458, 8.99], [-9.308, -6.671, 9.308], [-6.206, -6.671, 9.308], [-9.308, -13.966, 9.308], [-3.103, -6.671, 9.308], [-6.206, -13.966, 9.308], [-3.103, -13.966, 9.308], [-7.756, -0.881, 9.619], [-4.654, -0.879, 9.624], [-7.756, -8.173, 9.625], [-1.554, -0.882, 9.619], [-4.654, -8.174, 9.622], [-10.861, -8.177, 9.613], [-9.317, -3.185, 10.773], [-6.21, -3.184, 10.784], [-9.307, -10.482, 10.77], [-3.113, -3.185, 10.776], [-6.203, -10.473, 10.789], [-3.102, -10.482, 10.768], [-7.762, -4.691, 11.088], [-4.658, -4.69, 11.087], [-7.754, -11.985, 11.085], [-1.56, -4.682, 11.079], [-4.656, -11.979, 11.081], [-10.86, -11.982, 11.076], [-9.317, -6.205, 11.456], [-6.206, -6.201, 11.489], [-9.309, -13.499, 11.472], [-3.105, -6.211, 11.452], [-6.203, -13.503, 11.466], [-3.105, -13.501, 11.447], [-7.774, -1.214, 12.598], [-4.662, -1.208, 12.624], [-7.764, -8.496, 12.624], [-1.564, -1.212, 12.613], [-4.647, -8.519, 12.603], [-10.85, -8.515, 12.599], [-9.323, -2.68, 12.909], [-6.215, -2.663, 12.916], [-9.297, -9.968, 12.906], [-3.112, -2.674, 12.949], [-6.203, -9.97, 12.949], [-3.104, -9.97, 12.934], [-7.774, -4.159, 13.148], [-4.654, -4.161, 13.148], [-7.748, -11.451, 13.133], [-1.565, -4.178, 13.135], [-4.65, -11.478, 13.142], [-10.855, -11.468, 13.137], [-6.181, -5.929, 15.225], [-3.148, -2.686, 15.458], [-9.365, -2.429, 15.352], [-6.171, -9.472, 15.35], [-3.158, -6.708, 14.718], [-9.265, -6.459, 14.807], [-6.214, -13.804, 14.824], [-3.104, -10.1, 15.462], [-9.294, -9.792, 15.371], [-9.343, -16.866, 15.351], [-3.049, -13.746, 14.769], [-9.311, -13.498, 15.035], [-6.425, -6.942, 18.392], [-2.986, -5.466, 18.081], [-8.841, -4.444, 18.081], [-7.198, -10.552, 18.44], [-3.789, -9.107, 18.47], [-9.78, -8.004, 18.263], [-7.876, -14.282, 18.253], [-4.543, -12.714, 18.053], [-10.51, -11.692, 18.184], [-5.508, -3.21, 18.498], [-5.158, -16.441, 18.473], [-11.217, -15.24, 18.19], [-5.079, -5.154, 21.177], [-1.717, -3.938, 21.177], [-7.664, -2.722, 21.177], [-5.854, -8.801, 21.177], [-2.493, -7.586, 21.177], [-8.44, -6.37, 21.177], [-6.63, -12.449, 21.177], [-3.269, -11.233, 21.177], [-9.216, -10.017, 21.177], [-7.406, -16.096, 21.177], [-4.044, -14.88, 21.177], [-9.991, -13.665, 21.177], [-6.458, -6.775, 24.019], [-3.096, -5.559, 24.019], [-9.043, -4.344, 24.019], [-7.233, -10.422, 24.019], [-3.872, -9.207, 24.019], [-9.819, -7.991, 24.019], [-8.009, -14.07, 24.019], [-4.648, -12.854, 24.019], [-10.595, -11.638, 24.019], [-5.682, -3.128, 24.019], [-5.423, -16.502, 24.019], [-11.37, -15.286, 24.019]]}, "work_of_adhesion_is_capped": "The calculated work to part is larger than the metal's own work of cohesion, so the work of adhesion is the latter. The work to part is the interface's, and a margin of under about 0.1 J/m² doesn't settle which would break first.", "notes_on_the_results": {"warnings": ["The first layer's atoms have moved sideways against one another by 1.2 Å in rms, so that layer has turned or rearranged under the rest of the film, and the results are for that structure. In PET-MAD this placing takes 2.95 J/m² to part, against a median of 2.95 for all 16."]}, "run_times": ["search of a film's placings with PET-MAD (138 atoms): 147 s on 16 vCPUs (AMD EPYC).", "r²SCAN+rVV10 relaxation of a slab, 6 runs (48 to 138 atoms): 25 to 877 s each on 16 vCPUs (AMD EPYC, Intel Xeon)."]}